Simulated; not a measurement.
{"formula": "KReO4", "space_group": "I4_1/a", "property": "effective masses", "method": {"name": "r²SCAN without spin–orbit coupling or phonons, as the bare bands' conductivity masses, averaged over each edge's carriers at 300 K", "program": "The DFT code and BoltzTraP2 26.3.1"}, "notes": ["A carrier's mass is the harmonic mean over directions.", "The distance to the next band is the least at one k-point, among the states within 0.1 eV of the edge.", "Spin–orbit coupling on its heavy atoms can change the masses markedly.", "The remaining notes are on the crystal's structure and ground state.", "The gap in r²SCAN is typically 20 to 30% too narrow, by our tests."], "caution": "Some of these results are doubtful; see the notes after them.", "structure": {"origin_choice": 2, "cell": {"a": 5.697, "c": 12.506}, "sites": [["K", "4a", 0, 0.25, 0.125], ["Re", "4b", 0, 0.25, 0.625], ["O", "16f", 0.1243, 0.0334, 0.7038]], "relaxed_in": "r²SCAN", "starting_structure": "a measured one from the Crystallography Open Database"}, "values": {"electron_mass_mₑ": 3.4, "electron_masses_by_direction_mₑ": {"in the ab plane": 2.8, "along c": 6.0}, "electron_density_of_states_mass_mₑ": 3.3, "effective_density_of_conduction_states_at_300_K_per_cm3": 1.5e+20, "conduction_bottom_at": "Γ", "distance_to_the_next_conduction_band_eV": 0.07, "hole_mass_mₑ": 7.9, "hole_masses_by_direction_mₑ": {"in the ab plane": 7.1, "along c": 10}, "hole_density_of_states_mass_mₑ": 15, "effective_density_of_valence_states_at_300_K_per_cm3": 1.4e+21, "valence_top_at": "Γ", "distance_to_the_next_valence_band_eV": 0.0}, "ground_state": {"method": "r²SCAN", "program": "dft", "energy_above_hull_meV_per_atom": 0, "magnetic_order": "none"}, "notes_on_the_results": {"notes": ["Two bands meet at the valence top.", "The remaining notes are on the crystal's structure and ground state.", "The crystal's relaxation began in space group I4_1 with 12 atoms in the primitive cell, and ended within 0.03 Å of the higher symmetry of space group I4_1/a.", "An estimate puts this formula's other structure higher. It rests on a stored DFT result in the DFT code's r²SCAN+rVV10, shifted by a fit to the scale of the DFT code's r²SCAN. Only the shift depends on a structure that a learned potential relaxed."], "on_the_method": {"known_error": "We have no test on bands as narrow as its electrons' and holes', whose masses depend strongly on the functional, and whose real carriers often hop as small polarons."}}, "run_times": {"this_property": ["r²SCAN single point with band energies (12 atoms, 4×4×4 k-mesh, bands at 44 k-points): 8 s on 4 vCPUs (AMD EPYC).", "r²SCAN single point with band energies, 4 runs (12 atoms, 4×4×4 k-mesh): from 9 s (bands at 320 k-points) to 12 s (bands at 269 k-points) on 16 vCPUs (AMD EPYC), summing to 40 s.", "BoltzTraP2, band interpolation and Boltzmann transport (12 atoms, 10 bands, 558 irreducible k-points): 10 s on 4 vCPUs (Intel Xeon).", "Together these used 12 vCPU-minutes."]}}